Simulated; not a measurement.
{"fragment": "F", "formula": "F", "covered_by": "I*, 5 in the cell, or 4.7 a nm²", "face": "RuAl(100)", "about": "Part of a network of reactions for the thermal atomic layer deposition of RuAl on itself. The slab was cut from the crystal at rev-vdW-DF2's lattice (a = 2.993 Å), and is 8.8 Å thick, with its lowest 57% of atoms held and Al outermost. In rev-vdW-DF2 it had the lowest surface energy of 8 endings of 5 low-index faces that aren't polar, each in its smallest cell, at chemical potentials midway between those of the film's equilibria with its two neighbouring solids. In rev-vdW-DF2's tests of this slab with Cl, CO and an adatom, a finer k-mesh than the energies' moved an energy of adsorption by up to 0.02 eV (0.9%), a wider cell (where the site was the same) by 0.02 eV (0.9%), and more held layers by 0.02 eV (1.2%), where the percentages are of those energies' mean size.", "method": "Plane-wave PAW DFT in our DFT code. rev-vdW-DF2 made the structures and vibrations, from starts that learned potentials proposed, and r²SCAN+rVV10, optB88-vdW and RPBE are single points on those structures. optB88-vdW is close kin to rev-vdW-DF2, so their agreement shows little. RPBE has no dispersion, so it binds large fragments too weakly, to the slab and to each other. A star marks what is adsorbed. Energies are electronic, with no zero-point energy unless they say so. PET-MAD ran with D3 dispersion. The slab is Al48Ru36, with its lowest 48 atoms held, in a cell of 1.07 nm² by 25 Å, with a dipole correction. Its k-mesh is 2×2 shifted for structures and 3×3 for energies, which are extrapolated from a Gaussian smearing of 0.2 eV. Each energy had a search for lower electronic states. rev-vdW-DF2's also tested for a magnet, and the other methods have spin only where it found one. In a bond or a structure the slab's atoms are marked (s) and the layer's (l), and z is from the slab's highest atom under the layer alone. Atoms count as bonded within 1.22 times the sum of their covalent radii plus 0.1 Å, and hollows of different stacking aren't told apart. Wavenumbers are with the slab held still, so by the reduced mass the stretch of a bond to one of its atoms is too low, by up to about half where that atom is much the lighter. The layer is held still too, so the stretch of a heavy atom's bond to one of its light atoms can be several times too low. The layer's copies are spectators, and whatever the equation names is added to them. Every structure has that same count, which stay whole on the slab but are arranged anew, and its energy is taken against the layer alone, as its own search arranged it, which needn't be the lowest way. What is added can squeeze the spectators into the rest of a small cell, which can cost more than on a wide face at this coverage. Only a metal atom that is added, bare or in a complex, may bond to spectators, and not if one of its ligands is their like. Any other bond to one counts as another species, and so as another step. Whether such a layer would form, or last at a process's temperature, isn't tested here.", "the_layer_alone_in_rev-vdW-DF2": {"copies_by_their_bonds": {"I to 2 Al": 5}}, "known_errors": ["Against 9 binding energies of H, O and small molecules on Ru, Rh and Ir, derived from measurements, the mean absolute error was 0.33 eV (29% of the mean size) in rev-vdW-DF2, 0.49 (43%) in r²SCAN+rVV10, 0.33 (29%) in optB88-vdW and 0.29 (25%) in RPBE. In rev-vdW-DF2, all of them were too strong. RPBE's error is mostly that of NH₃ and two alkanes, which it binds too weakly or not at all. In rev-vdW-DF2, 7 differences between them of over 0.2 eV (0.61 on average) were 25% off, and 100% had the right sign. So rev-vdW-DF2 missed our pass mark (0.2 eV and 25%, with differences under 50% off and 85% right in sign). Trends between faces are barely tested. No measured case had a halogen, a precursor or a large ligand, or was on Mo or a compound.", "That check is of clean faces. Among spectators only two values were checked, water's binding among O on Ru and CO's barrier to burning among O on Rh (with 0.44 of a layer, against the measured 0.5), and the mean absolute error was 0.18 eV (20% of the mean size) in rev-vdW-DF2, 0.33 (37%) in r²SCAN+rVV10, 0.18 (21%) in optB88-vdW and 0.27 (30%) in RPBE. These are too few for a pass.", "A lower arrangement may exist. A fragment that is no step's reactant has seldom had such a start.", "Of 161 random states and tops on covered faces, a search twice as long from another seed found one lower by over 0.1 eV for 29 (18%), by 1.12 eV at most, and only a higher one for 25. It found one for 1 of the 2 that had none.", "In 14 random cases with no spin in the narrower cells, VASP's r²SCAN+rVV10 gave the saddles' heights over their two ends within 0.008 eV of this program's on average (1.0% of their mean size), and 0.04 eV at worst."], "search": "The learned potential PET-MAD relaxed 68 starts, and then 32 changes to the lowest. Some were set aside, as it bonded to a spectator (5 starts). Another learned potential relaxed the lowest again. DFT relaxed 5 of the proposed structures.", "reaction": "F(g) → F*", "its_energy_eV": {"covered": {"rev-vdW-DF2": -5.53, "r²SCAN+rVV10": -5.35, "optB88-vdW": -5.57, "RPBE": -5.03, "range": "0.54 eV, 10% of their mean size (0.22 eV without RPBE)", "signs": "agree"}, "clean": {"rev-vdW-DF2": -5.93, "r²SCAN+rVV10": -5.72, "optB88-vdW": -5.96, "RPBE": -5.56}}, "rise_from_the_clean_face_eV": {"rev-vdW-DF2": 0.39, "r²SCAN+rVV10": 0.37, "optB88-vdW": 0.4, "RPBE": 0.53, "range": "0.16 eV, 38% of their mean size (0.03 eV without RPBE)", "signs": "agree"}, "in_rev-vdW-DF2": {"bonded": "F to 1 Al", "bonded_on_the_clean_face": "F to 1 Al", "bonds_to_the_slab_Å": {"F1–Al(s)": [1.7]}, "bader_charge_e": -0.91, "work_function_eV": {"the_layer_alone": 4.91, "with_it": 5.09}, "to_the_nearest_spectators_Å": ["F1–I(l) 3.56", "F1–I(l) 3.61", "F1–I(l) 4.50"], "structure_Å": "F1 0.00 0.00 1.79; Al(s) 0.09 0.00 0.10; I(l) 1.86 -2.99 2.35; I(l) 0.62 3.51 2.36; I(l) -2.44 -3.74 2.39"}, "run_times": ["a search for a fragment's layers with the learned potential PET-MAD (96 atoms): 1,724 s on 16 vCPUs (AMD EPYC).", "anneals by molecular dynamics, and relaxations with a learned potential, and not DFT (89 atoms): 68 s on one shared H100.", "relaxations with a learned potential, and not DFT, 2 runs (89 to 90 atoms): 1 s each on one shared H100.", "rev-vdW-DF2 relaxation of a slab in our DFT code, 10 runs (89 to 90 atoms): 42 to 181 s each on 16 vCPUs (AMD EPYC, Intel Xeon).", "rev-vdW-DF2 single point on a slab in our DFT code, with a search for lower electronic states, 3 runs (89 to 90 atoms): 23 to 343 s each on 16 vCPUs (AMD EPYC).", "a search for a fragment's poses with the learned potential PET-MAD (85 atoms): 49 s on 16 vCPUs (Intel Xeon).", "a search for a fragment's poses among spectators with the learned potential PET-MAD (90 atoms): 268 s on 16 vCPUs (Intel Xeon).", "r²SCAN+rVV10 single point on a slab in our DFT code, with a search for lower electronic states, 2 runs (89 to 90 atoms): 169 to 293 s each on 16 vCPUs (AMD EPYC, Intel Xeon).", "optB88-vdW single point on a slab in our DFT code, with a search for lower electronic states, 2 runs (89 to 90 atoms): 44 to 64 s each on 16 vCPUs (AMD EPYC).", "RPBE single point on a slab in our DFT code, with a search for lower electronic states, 2 runs (89 to 90 atoms): 52 to 68 s each on 16 vCPUs (AMD EPYC, Intel Xeon).", "rev-vdW-DF2 force constants of an adsorbate by finite differences in our DFT code (90 atoms): 66 s on 16 vCPUs (Intel Xeon)."]}